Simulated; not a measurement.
{"formula": "Ba5As3", "space_group": "C2/m", "property": "band gap", "method": {"name": "HSE06, without phonons or spin–orbit coupling", "program": "dft", "known_error": "In our tests HSE06 closed several narrow gaps, of up to 0.3 eV, and an optical one of 0.75 eV. A zero can also be false where the real crystal has a lower symmetry."}, "caution": "The crystal's structure or ground state is in some doubt; see the notes after the results.", "values": {"band_gap_eV": 0.0}, "structure": {"cell": {"a": 7.975, "b": 17.451, "c": 8.913, "beta": 105.09}, "sites": [["Ba", "4i", 0.2158, 0, 0.4683], ["Ba", "8j", 0.1869, 0.3086, 0.7102], ["Ba", "8j", 0.2421, 0.1063, 0.8957], ["As", "4g", 0, 0.2464, 0], ["As", "4h", 0, 0.1612, 0.5], ["As", "4i", 0.4523, 0, 0.2249]], "relaxed_in": "r²SCAN+rVV10", "starting_structure": "a calculated one from the Alexandria database"}, "ground_state": {"method": "r²SCAN+rVV10", "program": "dft", "energy_above_hull_meV_per_atom": 62, "band_gap_eV": 0.0, "magnetic_order": "ferromagnetic", "kind_of_order_is_decided_in_this_method": false}, "notes_on_the_results": {"notes": ["The valence and conduction bands overlap, by at least 0.32 eV.", "It isn't counted as a half-metal in HSE06: the minority spin has a gap of 0.78 eV, but the Fermi level lies at or beyond its upper edge.", "The remaining notes are on the crystal's structure and ground state.", "The crystal lies 62 meV per atom above another structure of this formula, one from the Materials Project in space group P6_3/mcm.", "The magnetic order is undecided, since a rougher run with opposed spins, which are slight within the atomic spheres, ended near or below parallel spins and wasn't followed up. DFT often gives a metal weak moments that the real one lacks, so this one's may not be real."]}, "run_times": {"this_property": ["HSE06 single point with band energies (16 atoms, 30 k-points, bands at 12 k-points, spin-polarised): 2.2 min on 32 vCPUs (Intel Xeon)."]}}